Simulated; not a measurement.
{"formula": "RbYbO2", "space_group": "R-3m", "property": "lattice thermal conductivity", "of": {"temperature_K": 300}, "method": {"name": "the phonons' Boltzmann equation with three-phonon, four-phonon and isotope scattering but none by spins, and wave-like tunnelling between branches, on forces from r²SCAN", "program": "The DFT code, phono3py 4.13 and FourPhonon 1.3, with our own scripts for the force constants", "known_error": "In our test of r²SCAN near 300 K on 44 crystals that are bonded in three dimensions, it lay typically 13% above single crystals' measured values and 50% above polycrystals', and one in ten was off by a factor of 2. None of those was a metal or a magnet, or held hydrogen."}, "notes": ["The conductivity is a mean over directions, for the perfect lattice as it is at 0 K, whether or not that survives to this temperature.", "The force constants were fitted to the forces in 108 randomly displaced supercells, with Born charges found by perturbation theory with PBEsol+U, on the crystal as relaxed in that, with a U of 5.4 eV on Yb.", "The forces are those of the ferromagnetic state that was calculated, at 0 K. Heat that the spins carry is left out, and so is their scattering of phonons. That scattering would lower the lattice's part, above all where the spins are disordered. In our test at 300 K, MnF₂, MnO and MnTe, and NiO and Fe₂O₃ with a U, came out at 0.7 to 1.4 times their measured conductivities, but Cr₂O₃ at 3.4 times.", "The strongest bonds set the cubic forces' share, which says little of a loosely held atom.", "The carriers' medians are weighted by the heat that each mode carries, and that of the free path needn't be the product of the other two. These medians follow whichever modes still carry the heat, so more scattering can raise them.", "The carriers' speed along a direction is only its part that way, and the figures that name no direction are of the mean.", "Branches are counted from the lowest at each wavevector.", "The phonons' mesh has 3,969 wavevectors, and a listed mode's share of the heat is that of all its equivalent wavevectors together. The modes nearest Γ also stand for the longer waves that the mesh misses, so their shares, and those of the lowest frequencies, depend on the mesh.", "Tunnelling between branches is in the conductivity, and is left out of the shares of the heat and of the medians.", "The grains' walls are taken to scatter every phonon. The values by axis within one grain include tunnelling.", "The heat capacity and the diffusivity too are the vibrations' alone.", "Wavevectors q are in the reciprocal axes of the conventional cell.", "The values leave out spin–orbit coupling.", "The remaining notes are on the crystal's structure and ground state.", "r²SCAN binds trivalent Yb too weakly, by about 0.6 eV for each Yb atom beyond its usual error, and divalent YbCl₂ by 0.4, in our tests against measurement. It also puts Yb's filled 4f levels too high, which narrows the gap of a compound of divalent Yb or closes it.", "Beside the open 4f shell of trivalent Ce, Eu or Yb, the gap in r²SCAN usually opens at the 4f levels, and was 4 to 8 times too narrow in our tests on five oxides.", "With spin–orbit coupling a gap in r²SCAN is usually too narrow, so it needn't be nearer the real one than the gap without.", "r²SCAN can choose the wrong magnetic order, or give one to a crystal that really has none."], "caution": "The crystal's structure or ground state is in some doubt; see the notes after the results.", "structure": {"cell": {"a": 3.426, "c": 19.375}, "sites": [["Rb", "3a", 0, 0, 0], ["Yb", "3b", 0, 0, 0.5], ["O", "6c", 0, 0, 0.2244]], "relaxed_in": "r²SCAN", "starting_structure": "a measured one from the Crystallography Open Database"}, "values": {"conductivity_W_per_m_K": 9.4, "conductivity_by_axis_W_per_m_K": {"a": 12, "b": 12, "c": 5.2}, "isotopically_pure_conductivity_W_per_m_K": 9.6, "conductivity_in_100_nm_grains_W_per_m_K": 7.0, "conductivity_by_axis_within_one_100_nm_grain_W_per_m_K": {"a": 8.6, "b": 8.6, "c": 3.7}, "frequency_below_which_heat_is_carried_in_100_nm_grains_cm-1": {"50%": 94, "90%": 163}, "percent_of_heat_by_the_lowest_three_branches_in_100_nm_grains": 53, "lattice_thermal_diffusivity_mm2_per_s": 4.3, "isochoric_heat_capacity_MJ_per_m3_K": 2.21, "heat_carriers": {"median_free_path_nm": 21, "median_speed_km_per_s": 2.2, "median_lifetime_ps": 10, "percent_of_heat_capacity_that_carries_half_the_heat": 4.4}, "heat_carriers_along_the_best_direction": {"median_speed_km_per_s": 1.8, "median_lifetime_ps": 9.7, "percent_of_heat_capacity_that_carries_half_the_heat": 3.0}, "heat_carriers_along_the_worst_direction": {"median_speed_km_per_s": 1.6, "median_lifetime_ps": 13, "percent_of_heat_capacity_that_carries_half_the_heat": 1.1}, "frequency_below_which_heat_is_carried_cm-1": {"50%": 85, "90%": 148}, "percent_of_heat_by_frequency_cm-1": {"0 to 50": 24, "50 to 100": 39, "100 to 150": 27, "150 to 200": 4, "200 to 250": 0, "250 to 300": 1, "over 300": 4}, "percent_of_heat_by_branch": {"1": 16, "2": 21, "3": 23, "4": 13, "5": 15, "6": 6, "7 to 12": 6}, "modes_that_carry_the_most_heat": [{"branch": 3, "at": "q = (1/21, 0, 0)", "equivalent_wavevectors": 6, "frequency_cm-1": 28, "speed_km_per_s": 5.1, "lifetime_ps": 81, "percent_of_heat": 4.0}, {"branch": 2, "at": "q = (1/21, 0, 0)", "equivalent_wavevectors": 6, "frequency_cm-1": 17, "speed_km_per_s": 3.1, "lifetime_ps": 99, "percent_of_heat": 1.8}, {"branch": 1, "at": "q = (1/21, 0, 1/3)", "equivalent_wavevectors": 6, "frequency_cm-1": 20, "speed_km_per_s": 2.6, "lifetime_ps": 130, "percent_of_heat": 1.6}, {"branch": 2, "at": "q = (1/21, 0, 1/3)", "equivalent_wavevectors": 6, "frequency_cm-1": 24, "speed_km_per_s": 3.1, "lifetime_ps": 64, "percent_of_heat": 1.1}, {"branch": 2, "at": "q = (0, 1/21, 1/3)", "equivalent_wavevectors": 6, "frequency_cm-1": 25, "speed_km_per_s": 3.1, "lifetime_ps": 62, "percent_of_heat": 1.0}, {"branch": 3, "at": "q = (0, 1/21, 1/3)", "equivalent_wavevectors": 6, "frequency_cm-1": 33, "speed_km_per_s": 4.2, "lifetime_ps": 30, "percent_of_heat": 1.0}, {"branch": 3, "at": "q = (1/21, 1/21, 0)", "equivalent_wavevectors": 6, "frequency_cm-1": 47, "speed_km_per_s": 4.8, "lifetime_ps": 28, "percent_of_heat": 0.9}, {"branch": 3, "at": "q = (1/21, 1/21, 1/3)", "equivalent_wavevectors": 12, "frequency_cm-1": 50, "speed_km_per_s": 4.5, "lifetime_ps": 15, "percent_of_heat": 0.9}], "heat_capacity_weighted_anharmonic_linewidth_percent_of_frequency": 1.6, "cubic_forces_at_classical_thermal_displacements_percent_of_harmonic": 18, "four_phonon_percent_of_heat_carrying_phonons_scattering": 15, "tunnelling_percent_of_conductivity": 1}, "ground_state": {"method": "r²SCAN", "program": "dft", "energy_above_hull_meV_per_atom": 0, "magnetic_order": "ferromagnetic", "kind_of_order_is_decided_in_this_method": false}, "notes_on_the_results": {"notes": ["The conductivity would be 25% higher without four-phonon scattering, and 8% lower in the relaxation-time approximation.", "Our own correction for the longest sound waves, which phono3py's mesh samples poorly, gives 6% of the conductivity.", "By the fitted force constants, the lowest optical mode at Γ is 71 cm⁻¹, moving the atoms mostly perpendicular to c, with 70% of its kinetic energy on Rb and 28% on Yb; and the lowest mode of the waves that double the cell, at q = (0, 0, 3/2), is 42 cm⁻¹, moving the atoms mostly perpendicular to c, with 88% of its kinetic energy on Yb and 12% on O. A mode can be low because its atoms are heavy, so these shares needn't show which atom is held most loosely.", "A separate calculation of its harmonic spectrum, by frozen waves, found no imaginary mode at its own wavevectors.", "The remaining notes are on the crystal's structure and ground state.", "The magnetic order is undecided, since the lowest states are too close to rank with confidence."]}, "run_times": {"this_property": ["Drawing of randomly displaced supercells: 1 s on 4 vCPUs (AMD EPYC).", "r²SCAN single point, 66 runs (spin-polarised): from 12 s (24 atoms, 20 k-points) to 50 s (32 atoms, 3×3×3 k-mesh) on 16 vCPUs, summing to 25 min.", "r²SCAN single point, 46 runs (spin-polarised): from 24 s (16 atoms, 25 k-points) to 69 s (24 atoms, 15 k-points) on 4 vCPUs (AMD EPYC), summing to 29 min.", "PBEsol+U single point, 5 runs (4 atoms, spin-polarised): from 3 s (100 k-points, light settings) to 15 s (722 k-points) on 4 vCPUs (AMD EPYC), summing to 33 s.", "PBEsol+U search for the lowest filling of the orbitals, 2 runs (4 atoms, 49 k-points, spin-polarised, light settings): 2 to 10 s each on 4 vCPUs (AMD EPYC).", "PBEsol+U relaxation (4 atoms, 196 k-points, spin-polarised, 5 steps): 21 s on 4 vCPUs (AMD EPYC).", "PBEsol+U single point with band energies, 3 runs (4 atoms, 722 k-points, spin-polarised): from 11 s (bands at 7 k-points) to 22 s (bands at 100 k-points) on 4 vCPUs (AMD EPYC), summing to 45 s.", "PBEsol+U DFPT permittivity and Born charges with their ground state (4 atoms, 256 k-points, 256-point k-mesh for the field's response in a reduced basis, 864-point k-mesh for the sum of the electric susceptibility, spin-polarised): 1.9 min on 4 vCPUs (AMD EPYC).", "phono3py and FourPhonon, phonon Boltzmann transport with three-phonon scattering and randomly sampled four-phonon processes, after a fit of force constants to given forces (4 atoms, 3,969 three-phonon q-points): 3.4 min on 16 vCPUs (AMD EPYC).", "Together these used 9.6 vCPU-hours."]}}